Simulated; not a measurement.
{"formula": "Ba6Mn5OS15", "space_group": "C222_1", "property": "electric field gradients and quadrupole couplings", "method": {"name": "r²SCAN", "program": "dft", "known_error": "In our tests on 74 crystals, none a known magnet or with a U, 83 quadrupole couplings lay typically 10% from the measured ones, but small ones can be far off, and in four salts with nearly degenerate d orbitals Fe's Mössbauer splittings were mostly 1.6 to 3 times too large."}, "notes": ["The gradients are for atoms at rest. Vzz is the tensor's principal value of largest size. A coupling is the size of eQVzz/h, for the isotope's tabulated quadrupole moment Q (Stone, IAEA, INDC(NDS)-0833, 2021). A site's number counts its element's sites in the structure's order.", "The remaining notes are on the crystal's structure and ground state.", "r²SCAN can choose the wrong magnetic order, or give one to a crystal that really has none."], "caution": "Some of these results are doubtful; see the notes after them.", "structure": {"cell": {"a": 6.611, "b": 15.555, "c": 23.623}, "sites": [["Ba", "8c", 0.2012, 0.1426, 0.0229], ["Ba", "8c", 0.2077, 0.0969, 0.8215], ["Ba", "8c", 0.2136, 0.387, 0.827], ["Mn", "4a", 0.6999, 0, 0], ["Mn", "8c", 0.1916, 0.2496, 0.1933], ["Mn", "8c", 0.203, 0.3748, 0.0926], ["O", "4b", 0, 0.2518, 0.25], ["S", "4b", 0, 0.7573, 0.25], ["S", "8c", 0.039, 0.4818, 0.4291], ["S", "8c", 0.0331, 0.265, 0.3842], ["S", "8c", 0.0587, 0.0185, 0.5717], ["S", "8c", 0.0751, 0.2345, 0.6143], ["S", "8c", 0.1997, 0.4091, 0.1898], ["S", "8c", 0.212, 0.1024, 0.1901], ["S", "8c", 0.2011, 0.3481, 0.9949]], "relaxed_in": "r²SCAN", "starting_structure": "a guess, made by putting other elements into another crystal's structure, and relaxing or resizing it with learned potentials"}, "values": {"sites": {"Ba1": {"Vzz_1e21_V_per_m2": 8.99, "asymmetry": 0.09, "isotope": "137Ba", "quadrupole_coupling_size_MHz": 51.3, "highest_NQR_line_MHz": 25.7}, "Ba2": {"Vzz_1e21_V_per_m2": -4.23, "asymmetry": 0.55, "isotope": "137Ba", "quadrupole_coupling_size_MHz": 24.1, "highest_NQR_line_MHz": 12.7}, "Ba3": {"Vzz_1e21_V_per_m2": 4.08, "asymmetry": 0.81, "isotope": "137Ba", "quadrupole_coupling_size_MHz": 23.3, "highest_NQR_line_MHz": 12.8}, "Mn1": {"Vzz_1e21_V_per_m2": 2.03, "asymmetry": 0.49, "Vzz_axis": "at 83° to its shortest bond (to S)", "isotope": "55Mn", "quadrupole_coupling_size_MHz": 16.2, "highest_NQR_line_MHz": 4.66}, "Mn2": {"Vzz_1e21_V_per_m2": -3.82, "asymmetry": 0.46, "Vzz_axis": "towards a neighbouring O", "isotope": "55Mn", "quadrupole_coupling_size_MHz": 30.5, "highest_NQR_line_MHz": 8.79}, "Mn3": {"Vzz_1e21_V_per_m2": 1.37, "asymmetry": 0.68, "isotope": "55Mn", "quadrupole_coupling_size_MHz": 10.9, "highest_NQR_line_MHz": 3.05}, "O": {"Vzz_1e21_V_per_m2": 7.17, "asymmetry": 0.53, "isotope": "17O", "quadrupole_coupling_size_MHz": 4.44, "highest_NQR_line_MHz": 1.27}, "S1": {"Vzz_1e21_V_per_m2": 14.3, "asymmetry": 0.02, "isotope": "33S", "quadrupole_coupling_size_MHz": 23.9, "highest_NQR_line_MHz": 12.0}, "S2": {"Vzz_1e21_V_per_m2": -8.79, "asymmetry": 0.23, "isotope": "33S", "quadrupole_coupling_size_MHz": 14.8, "highest_NQR_line_MHz": 7.44}, "S3": {"Vzz_1e21_V_per_m2": -11.8, "asymmetry": 0.41, "isotope": "33S", "quadrupole_coupling_size_MHz": 19.7, "highest_NQR_line_MHz": 10.1}, "S4": {"Vzz_1e21_V_per_m2": -9.17, "asymmetry": 0.19, "isotope": "33S", "quadrupole_coupling_size_MHz": 15.4, "highest_NQR_line_MHz": 7.74}, "S5": {"Vzz_1e21_V_per_m2": -11.2, "asymmetry": 0.07, "isotope": "33S", "quadrupole_coupling_size_MHz": 18.8, "highest_NQR_line_MHz": 9.39}, "S6": {"Vzz_1e21_V_per_m2": -7.95, "asymmetry": 0.57, "isotope": "33S", "quadrupole_coupling_size_MHz": 13.3, "highest_NQR_line_MHz": 7.03}, "S7": {"Vzz_1e21_V_per_m2": 10.4, "asymmetry": 0.28, "isotope": "33S", "quadrupole_coupling_size_MHz": 17.4, "highest_NQR_line_MHz": 8.8}, "S8": {"Vzz_1e21_V_per_m2": -9.89, "asymmetry": 0.1, "isotope": "33S", "quadrupole_coupling_size_MHz": 16.6, "highest_NQR_line_MHz": 8.31}}}, "ground_state": {"method": "r²SCAN", "program": "dft", "energy_above_hull_meV_per_atom": 50, "magnetic_order": "antiferromagnetic"}, "notes_on_the_results": {"notes": ["By Löwdin's projections, Mn1's d orbitals hold 5.43 electrons, and dxy + dx²−y² − (dxz + dyz)/2 − dz² is +0.04, with z along the axis of Vzz; Mn2's d orbitals hold 5.34 electrons, and dxy + dx²−y² − (dxz + dyz)/2 − dz² is +0.06, with z along the axis of Vzz; Mn3's d orbitals hold 5.42 electrons, and dxy + dx²−y² − (dxz + dyz)/2 − dz² is +0.02, with z along the axis of Vzz. These counts move charge from anions to cations, so they compare only between sites with like neighbours, and to about 0.03 electron. A positive imbalance makes Vzz more positive, but uneven p orbitals, which aren't counted, often outweigh it.", "The gradients are those of the magnetic state, whose order, uneven filling of the orbitals or slight distortion can give a site a gradient or an asymmetry that the structure's symmetry forbids. Where it makes a site's atoms differ, the largest is given. Vzz runs from −4.23 to −4.07 at Ba2. An NQR line leaves out the hyperfine field of that order, which would split it.", "Where the asymmetry is near 1, Vzz's sign and axis say little.", "The remaining notes are on the crystal's structure and ground state.", "In its magnetic order, a distortion shifts atoms by up to 0.01 Å, which is averaged out in the structure that is given.", "Without a U, the gap in r²SCAN of a compound with moments on an open d shell can be several times too narrow."]}, "run_times": {"this_property": ["r²SCAN single point with electric field gradients (108 atoms, 24 k-points, spin-polarised): 9.9 min on 32 vCPUs (AMD EPYC).", "r²SCAN single point (108 atoms, 24 k-points, spin-polarised): 76 min on 16 vCPUs (AMD EPYC).", "Together these used 25 vCPU-hours."]}}